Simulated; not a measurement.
{"formula": "PbZrO3", "space_group": "Pba2", "property": "lattice thermal conductivity", "of": {"temperature_K": 300}, "method": {"name": "harmonic phonons by finite displacements in r²SCAN", "program": "Our DFT code for the forces and phonopy 4.13 for the interpolation, with our own scripts for the force constants and sums", "known_error": "In our tests of r²SCAN, 11 of 136 crystals with a measured structure had an imaginary mode, and in 7 crystals whose lowest mode was at 20i to 73i cm⁻¹, VASP's lay within 9 cm⁻¹ of it."}, "notes": ["Wavevectors q are in the reciprocal axes of the conventional cell.", "The vibrations are calculated without spin–orbit coupling, which can shift them with such heavy atoms.", "The remaining notes are on the crystal's structure and ground state.", "The gap in r²SCAN is typically 20 to 30% too narrow, by our tests.", "With spin–orbit coupling a gap in r²SCAN is usually too narrow, so it needn't be nearer the real one than the gap without."], "caution": "Some of these results are doubtful; see the notes after them.", "values": {"conductivity_W_per_m_K": null}, "structure": {"cell": {"a": 5.948, "b": 11.8, "c": 4.185}, "sites": [["Pb", "4c", 0.1912, 0.1344, 0], ["Zr", "4c", 0.2386, 0.3781, 0.4515], ["O", "2a", 0, 0, 0.3893], ["O", "2b", 0, 0.5, 0.4171], ["O", "4c", 0.0307, 0.2394, 0.4129], ["O", "4c", 0.2162, 0.8655, 0.9325]], "relaxed_in": "r²SCAN", "starting_structure": "a calculated one from the Materials Project"}, "ground_state": {"method": "r²SCAN", "program": "our DFT code", "energy_above_hull_meV_per_atom": 37, "magnetic_order": "none"}, "notes_on_the_results": {"notes": ["No conductivity was calculated, since the Boltzmann equation needs every phonon to be real.", "There are imaginary modes at 2 of the 8 wavevectors that were calculated. The lowest calculated mode is 15i cm⁻¹ at q = (1/2, 0, 1/2). It has 77% of its kinetic energy on Pb and 22% on O. O moves furthest. So the crystal would probably distort at 0 K, unless zero-point motion prevents it. Heat can make such a structure stable, which harmonic phonons can't show.", "The remaining notes are on the crystal's structure and ground state.", "The crystal's relaxation began in space group Pba2 with 40 atoms in the primitive cell, and ended within 0.03 Å of a smaller cell in that group."]}, "run_times": {"this_property": ["Our DFT code, r²SCAN single point, 33 runs (20 atoms, 48 k-points): 25 to 32 s each on 4 vCPUs (AMD EPYC), summing to 16 min.", "Our DFT code, r²SCAN single point, 106 runs (40 atoms, 24 k-points): 11 to 38 s each on 16 vCPUs (AMD EPYC), summing to 31 min.", "Our DFT code, r²SCAN DFPT permittivity and Born charges with their ground state (20 atoms, 32 k-points, further k-points of its own for the field's response): 15 s on 16 vCPUs (AMD EPYC).", "phonopy, phonon spectrum and thermal properties from given force constants (20 atoms): 4 s on 4 vCPUs (AMD EPYC).", "phonopy, phonon density of states from given force constants (20 atoms): 2 s on 4 vCPUs (AMD EPYC).", "Together these used 9.3 vCPU-hours."]}}